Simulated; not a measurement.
{"formula": "Fe2SiO4", "space_group": "Pnma", "property": "relaxed structure and ground state", "method": {"name": "r²SCAN+D4", "program": "dft", "in_general": "The crystal is relaxed with density functional theory in a plane-wave PAW code, using r²SCAN+D4, with spin. That is r²SCAN, a meta-GGA functional, with the D4 correction for dispersion forces. DFT starts from a learned potential's guess (PET-MAD or PET-OMat) where that lies near the starting structure, and from the starting structure too where the guess goes far. A few collinear magnetic orders are tried wherever a moment survives, and the relaxation keeps the starting symmetry unless such an order lowers it. All this is at 0 K, for perfectly ordered crystals, without zero-point energy, spin–orbit coupling or a Hubbard U. D4 adds an attraction between pairs of atoms, whose strength goes by their elements, their numbers of neighbours and their estimated charges, and a term for triples. For many elements the pairs' strength can change abruptly with the number of neighbours, which put steps of up to 40 meV per atom in the energies of their measured crystals as we scaled the cells. Such steps turned up with Be, Na, Mg, K, Ca, Cr, Mn, Fe, Co, Ni, Rb, Sr, Tc, Ru, Pd, In, Sn, Cs, Ba, Eu, Re, Os, Tl and Pb, though seldom with some of them. Smaller ones, of up to about 7 meV per atom, also turned up with some of the other elements, most often Mo and W."}, "notes": ["The dispersion term of r²SCAN+D4 can change abruptly with an atom's number of neighbours. As we scaled measured crystals' cells, this put steps of up to 39 meV per atom in the energies of some with Fe. We didn't check this crystal or its elements' references for such a step. One could make its cell and energy wrong."], "values": {"volume_Å3_per_atom": 10.75, "density_g_per_cm3": 4.5, "formation_energy_eV_per_atom": -2.06, "band_gap_eV": 0.39, "least_direct_gap_eV": 0.45, "magnetic_order": "antiferromagnetic", "net_spin_moment_μB_per_formula_unit": 0.0, "largest_atomic_spin_moment_μB": 3.41}, "structure": {"cell": {"a": 10.35, "b": 6.041, "c": 4.813}, "sites": [["Fe", "4a", 0, 0, 0], ["Fe", "4c", 0.2203, 0.25, 0.4849], ["Si", "4c", 0.402, 0.25, 0.9324], ["O", "4c", 0.0474, 0.25, 0.7082], ["O", "4c", 0.4097, 0.25, 0.2699], ["O", "8d", 0.1675, 0.5345, 0.2919]], "relaxed_in": "r²SCAN+D4", "starting_structure": "a measured one from the Crystallography Open Database", "before_relaxation": {"space_group": "Pnma", "cell": {"a": 10.471, "b": 6.086, "c": 4.818}, "sites": [["Fe", "4a", 0, 0, 0], ["Fe", "4c", 0.22, 0.25, 0.4853], ["Si", "4c", 0.4025, 0.25, 0.9292], ["O", "4c", 0.0471, 0.25, 0.7076], ["O", "4c", 0.4072, 0.25, 0.2687], ["O", "8d", 0.1637, 0.5383, 0.2884]]}}, "measured": ["Measured at 293 K: a = 10.471 Å, b = 6.086 Å and c = 4.818 Å (Smyth, American Mineralogist 60, 1092, 1975; COD 9000469). The relaxed volume is 2.0% smaller. In the measured cell, the relaxed fractional coordinates put every atom within 0.05 Å of its measured place."], "notes_on_the_results": {"notes": ["Relaxed Fe₂SiO₄: space group Pnma, 28 atoms in the primitive cell, 10.75 Å³ per atom, 4.50 g/cm³", "Neighbours: Fe1 has 6 O (2 at 2.09, 2 at 2.12 and 2 at 2.24 Å) [FeO₆ octahedron, angles 72 to 108°]. Fe2 has 6 O at 2.03 to 2.29 Å [FeO₆ octahedron, uneven bonds, angles 69 to 116°]. Si has 4 O (3 at 1.63 and 1 at 1.65 Å) [SiO₄ tetrahedron, angles 103 to 116°]. O1 has 1 Si at 1.65 Å and 3 Fe (1 at 2.09 and 2 at 2.12 Å). O2 has 1 Si at 1.63 Å and 3 Fe (2 at 2.09 and 1 at 2.22 Å). O3 has 1 Si at 1.63 Å and 3 Fe (1 at 2.03, 1 at 2.24 and 1 at 2.29 Å). The shortest Fe–Si distance is 2.76 Å, Fe–Fe 3.02 Å and Si–Si 3.70 Å.", "Formation energy: −2.060 eV per atom, from ferromagnetic bcc Fe (space group Im-3m), Si (space group Fd-3m) and O₂ molecules.", "Magnetism: antiferromagnetic, with no net moment. Spins are parallel out to 3.27 Å, and opposed in all of the Fe1–Fe2 pairs at 3.60 Å and in all at 3.69 Å. The spins form alternating (001) layers, 2.4 Å apart. The moments within atomic spheres, whose radii are about 0.4 of each atom's shortest bond and so grow with it, are Fe1 ±3.41, Fe2 ±3.38, O1 ±0.04, O2 ±0.11 μB.", "This is the lowest state found from 38 collinear starts. On the structure relaxed from parallel spins, rougher runs with fewer k-points give the states these energies in meV per Fe, by the share of pairs that are opposed: this order (none of Fe1–Fe1 at 3.03 Å, all of Fe1–Fe2 at 3.60 Å, none of Fe1–Fe1 at 5.68 Å and all at 5.72 Å), −24; half of Fe1–Fe1 at 3.03 Å, 3/4 of Fe1–Fe2 at 3.60 Å, half of Fe1–Fe1 at 5.68 Å and half at 5.72 Å, −20; all of Fe1–Fe1 at 3.03 Å, half of Fe1–Fe2 at 3.60 Å, all of Fe1–Fe1 at 5.68 Å and none at 5.72 Å, −17.8; parallel, 0. With each relaxed and with the full k-points, this state lies 25 meV per Fe below parallel spins. The list leaves out further states, from −17.0 up.", "Band gap (r²SCAN+D4): 0.39 eV, indirect, from the zone-boundary point k = (0, 0, 0.5) to the zone-boundary point k = (0.5, 0, 0). The least direct gap is 0.45 eV, at Γ. Here k is in the reciprocal axes of the conventional cell."]}, "run_times": {"this_calculation": ["The learned potential PET-OMat, first guess at the structure, which DFT may not use (28 atoms): 15 s on 4 vCPUs (AMD EPYC).", "r²SCAN+D4 single point, 7 runs (28 atoms): from 14 s (40 k-points, light settings) to 79 s (40 k-points, spin-polarised, light settings) on 4 vCPUs (AMD EPYC), summing to 6.7 min.", "r²SCAN+D4 single point, 37 runs (spin-polarised): from 12 s (28 atoms, 40 k-points, light settings) to 11 min (28 atoms, 120 k-points) on 16 vCPUs, summing to 33 min.", "r²SCAN+D4 relaxation, 3 runs (28 atoms, 72 k-points, spin-polarised): from 81 s (7 steps) to 6.4 min (9 steps) on 16 vCPUs, summing to 9.7 min.", "r²SCAN+D4 single point with band energies, 2 runs (28 atoms, 120 k-points, spin-polarised): 2.2 min (bands at 149 k-points) and 2.2 min (bands at 35 k-points) on 16 vCPUs (AMD EPYC).", "Together these used 13 vCPU-hours."]}}